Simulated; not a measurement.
{"formula": "Zr6VRu5", "space_group": "Immm", "property": "Bader charges", "method": {"name": "r²SCAN, with Bader's analysis of the density", "program": "our DFT code", "known_error": "In our tests on over 100 crystals, our DFT code's and VASP's mean charges of an element differed by 0.01 e in the median, and by about 0.3 e at most, in perchlorates, where our DFT code's match a calculation with all the electrons."}, "notes": ["Sites are numbered by element in the order of the structure's list, and are given only where an element's atoms differ by 0.05 e or more.", "A Bader charge is not an oxidation state: in a salt it's usually smaller, and in an alloy it also counts how the atoms share the space.", "Our own script averages the atoms' charges, and gives any maximum of the density on a bond between two like atoms of a non-metal or metalloid to those atoms.", "Electrons between the atoms, as in an electride, count as an atom's unless the density has a maximum there.", "The remaining notes are on the crystal's structure and ground state.", "r²SCAN can give a metal moments that are too large, or that the real one lacks, and can choose the wrong order."], "structure": {"cell": {"a": 4.631, "b": 6.556, "c": 13.898}, "sites": [["Zr", "4g", 0, 0.2551, 0], ["Zr", "8l", 0, 0.2475, 0.3313], ["V", "2b", 0, 0.5, 0.5], ["Ru", "2c", 0.5, 0.5, 0], ["Ru", "4i", 0, 0, 0.1648], ["Ru", "4j", 0.5, 0, 0.3326]], "relaxed_in": "r²SCAN", "starting_structure": "a calculated one from the Alexandria database"}, "values": {"mean_charges_e": {"Zr": 1.45, "V": 0.05, "Ru": -1.75}, "charges_of_unlike_sites_e": {"Zr1": 1.4, "Zr2": 1.48, "Ru1": -1.89, "Ru2": -1.88, "Ru3": -1.56}, "mean_basin_volumes_Å3": {"Zr": 13.6, "V": 15.4, "Ru": 22.8}}, "ground_state": {"method": "r²SCAN", "program": "our DFT code", "energy_above_hull_meV_per_atom": 4, "magnetic_order": "antiferromagnetic"}, "run_times": {"this_property": ["Our DFT code, r²SCAN single point with Bader charges (24 atoms, 240 k-points, spin-polarised): 3.1 min on 16 vCPUs (AMD EPYC)."]}}